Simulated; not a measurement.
{"formula": "Fr3OsF7", "space_group": "P4/mbm", "property": "Mössbauer parameters", "of": {"nucleus": "189Os"}, "method": {"name": "r²SCAN", "program": "dft", "known_error": "These runs use the DFT code's usual PAW data, as the ground state did."}, "notes": ["The parameters are for atoms at rest. Velocities are for the γ ray of 36.2 keV. The coupling is eQVzz, for the ground level's tabulated quadrupole moment Q of +860 mb (Stone, IAEA, INDC(NDS)-0833, 2021).", "The hyperfine field rests on the calculated magnetic order, leaves out its orbital and dipolar parts, which can be as large, and isn't given as a value. It has hardly been tested at this nucleus, and may be several times off.", "The isomer shift is against a source of ¹⁸⁹Ir, from the density at the nucleus by a straight line that is fitted to the measured shifts of 5 sites. So few sites, none of them in an alloy, make the known error itself unsure, and three of them are complex ions, which we calculated in salts of our own choice. We haven't compared this nucleus's calculated couplings with measured ones.", "Spin–orbit coupling is left out, which can move the gradients at and beside Os. In our tests it moved some heavy elements' by next to nothing, and Bi's in Bi₂Se₃ by over half.", "The gradients are those of the magnetic state, whose order, uneven filling of the orbitals or slight distortion can give a site a gradient or an asymmetry that the structure's symmetry forbids.", "The gradient at Os depends on how its open d shell is filled, which spin–orbit coupling, left out here, can change. In our tests on four salts of Fe with nearly degenerate d orbitals, the splittings were mostly 1.6 to 3 times too large.", "The remaining notes are on the crystal's structure and ground state.", "Nearly all the compounds of Fr from which the hull is built are copies of like elements' compounds, so a missing competing phase is likelier than usual.", "The magnetic orders were compared without spin–orbit coupling, which is strong on Os, and can change which is lowest.", "r²SCAN can choose the wrong magnetic order, or give one to a crystal that really has none."], "caution": "The crystal's structure or ground state is in some doubt; see the notes after the results.", "values": {"sites": {"Os": {"isomer_shift_mm_per_s": 1.49, "quadrupole_coupling_mm_per_s": 33.09, "Vzz_1e21_V_per_m2": 46.5, "asymmetry": 0.1, "Vzz_axis": "at right angles to c", "contact_hyperfine_field_T": null}}}, "structure": {"cell": {"a": 8.658, "c": 6.419}, "sites": [["Fr", "2a", 0, 0, 0], ["Fr", "4h", 0.1897, 0.6897, 0.5], ["Os", "2d", 0, 0.5, 0], ["F", "2b", 0, 0, 0.5], ["F", "4g", 0.161, 0.661, 0], ["F", "8k", 0.3869, 0.8869, 0.212]], "relaxed_in": "r²SCAN", "starting_structure": "a guess, made by putting other elements into another crystal's structure, with its cell estimated from like compounds, by learned potentials and a fit to DFT's volumes"}, "ground_state": {"method": "r²SCAN", "program": "dft", "energy_above_hull_meV_per_atom": 0, "magnetic_order": "ferromagnetic", "kind_of_order_is_decided_in_this_method": false}, "notes_on_the_results": {"notes": ["At Os the calculation gives a contact hyperfine field of −94.2 T, counted as positive along the crystal's net spin moment.", "By Löwdin's projections in the DFT code, Os's d orbitals hold 5.73 electrons, and dxy + dx²−y² − (dxz + dyz)/2 − dz² is +0.73, with z along the axis of Vzz. These counts move charge from anions to cations, so they compare only between sites with like neighbours, and to about 0.03 electron. A positive imbalance makes Vzz more positive, but uneven p orbitals, which aren't counted, often outweigh it.", "The remaining notes are on the crystal's structure and ground state.", "The magnetic order is undecided, since the lowest states are too close to rank with confidence.", "The gap depends on the order: in r²SCAN and on the same k-points, another state, with opposed spins and no net moment, has a gap that is 0.06 eV wider.", "Without a U, the gap in r²SCAN of a compound with moments on an open d shell can be several times too narrow.", "By the formula's charges, its Os has four 5d electrons, and in an octahedron spin–orbit coupling usually leaves such an ion with no moment (J = 0). So the real crystal may well have no moments on Os, and no order of them. In our tests K₂OsBr₆ and Ba₂YIrO₆ kept their moments even with the coupling, though both are really non-magnetic (Warzanowski et al., doi:10.1103/PhysRevB.108.125120, 2023; and Hammerath et al., arXiv:1707.06027, 2017)."]}, "run_times": {"this_property": ["r²SCAN single point with electric field gradients (22 atoms, 72 k-points, spin-polarised): 73 s on 4 vCPUs (Intel Xeon).", "r²SCAN single point (22 atoms, 72 k-points, spin-polarised): 37 s on 16 vCPUs (Intel Xeon).", "Together these used 15 vCPU-minutes."]}}